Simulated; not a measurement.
{"material": "amorphous SrTiO₃", "defect": "S in place of O", "method": "These results are calculated by density functional theory, in the hybrid HSE06 unless a key names another functional. The film is modelled by 6 periodic cells, with no surface, which were chosen from 8 for a low energy and a wide gap. First the learned potential PET-MAD-S 1.6 quenched them from the melt at about 60 K/ps, with springs to keep hot anions from pairing. r²SCAN then aged each by keeping whichever of over 100 local disturbances lowered it, and r²SCAN+rVV10 relaxed it to zero stress. Plain r²SCAN then relaxed its atoms once more. Each site is a random O atom of a cell. The film only relaxes about the defect, and isn't melted or annealed with it, so an impurity that was there during growth may be bonded otherwise. Our plane-wave PAW DFT code relaxed each charge at fixed volume and spin, first in r²SCAN (500 eV) from distorted starts and from the neighbouring charges' structures, and then in HSE06 (450 eV) from the best of those, at Γ. Spin–orbit coupling and zero-point motion are left out. Charged cells have Kumagai and Oba's correction, and vertical levels that of Gake et al., both in our own code, with the film's dielectric constants from perturbation theory in r²SCAN, at Γ in one to three of its cells.", "known_error": "In our tests, mostly on vacancies, H and main-group guests in oxides and nitrides, a site's thermodynamic level in HSE06 moved by 0.05 eV in VASP at the same structures (root mean square), by 0.2 in a cell four times as large, and by 0.2 with 60% more starts, which moved a mean of six sites by 0.1. Most hardly moved, and a few by 1 eV or more. Those starts moved HSE06's vertical levels by 0.4 eV, and formation energies in both HSE06 and r²SCAN by 0.2, apart from two sites in Si₃N₄. Where we compared them, HSE06's gaps of such cells lay from about 1.5 eV under measured ones (SiO₂ and AlN) to about 1 over (Nb₂O₅), so whether a level near an edge is in a real film's gap isn't settled.", "check_against_measurements": "In HSE06, eleven vertical levels in amorphous oxides were 0.9 eV from measured absorption, photoemission and detrapping energies (root mean square), which misses our bar of 0.6, though an absorption also has the attraction that these leave out. The error in a change was 1.2 eV, against 2.1 for predicting none. HSE06's thermodynamic levels in two silicate glasses failed against redox potentials in melts: under 80% of pairs were in order, and changes were worse than predicting none. A melt compensates each charge and these cells don't, and the errors follow the defect's charge, by about 1 eV for each unit.", "definitions": "A level is the Fermi level at which two relaxed charges are equal in energy, whatever barrier lies between them. A vertical level keeps the atoms of its first charge, and has no attraction between electron and hole. Each method's edges are its own highest filled and lowest empty levels of the same cell with nothing added. They can be tail states, and they and the film's own traps can lie on the miscoordinated atoms that a fast quench leaves. U is the level at which a charge gains an electron less that at which it loses one. It is given only at sites where every carrier is on or beside the defect, so its mean needn't be the difference of the mean levels. A carrier counts as spread if under about half of it lies in a sphere of 15 atoms' volume. So small a cell can't hold a shallow, hydrogen-like state. A state with no unpaired electron is spin-restricted. Each method has its own state of each charge, which is the lowest that it found, except that one with a spread carrier has to be 0.7 eV lower to count, and one with a carrier trapped elsewhere 0.5 eV. Charges that weren't tried can be lower, as the film itself can trap further carriers. A bond is any contact within 0.45 Å of the covalent radii's sum that no third atom bridges at over 80°. Formation energies have the Fermi level at the method's own valence edge, and exchange atoms with orthorhombic S₈ and O₂ molecules. They leave out what the glass itself gained, where undoing the defect shows a gain. An atom's spin or share is that in its Voronoi cell.", "charges_tried": ["+2", "+1", "0", "−1"], "site": "6 of 6", "place_angstrom": [6.77, 7.04, 0.91], "bonds_of_the_O_that_was_there_in_r2scan": "Ti at 1.74, Sr at 2.40, Sr at 2.40 Å", "the_host_cells_atoms_by_number_of_bonds_in_r2scan": {"O": {"3": 15, "4": 42, "5": 6}, "Sr": {"6": 11, "7": 8, "8": 1, "9": 1}, "Ti": {"4": 4, "5": 14, "6": 3}}, "structure_before_relaxing_made_from_the_r2scan_host": {"lattice_angstrom": [[11.464, -0.147, -0.447], [-0.154, 11.948, -0.421], [-0.447, -0.413, 11.428]], "positions_angstrom": {"O1": [4.31, 3.38, 9.36], "O2": [9.69, 2.87, 1.45], "O3": [8.08, 9.52, 4.26], "O4": [0.43, 6.87, 7.25], "O5": [6.58, 5.36, 3.87], "O6": [7.07, 0.87, 1.46], "O7": [7.52, 3.92, 6.36], "O8": [5.19, -0.93, 2.92], "O9": [7.19, 2.65, 3.82], "O10": [8.88, 6.12, 5.21], "O11": [7.05, 2.69, 9.05], "O12": [3.0, 1.27, 5.42], "O13": [4.78, 1.73, 2.46], "O14": [0.93, 8.01, 1.34], "O15": [8.18, -0.38, 10.66], "O16": [4.66, 0.26, 7.65], "O17": [10.14, 4.43, 7.77], "O18": [1.79, -0.39, 3.72], "O19": [7.83, 6.13, 10.12], "O20": [3.42, 10.36, 5.35], "O21": [0.75, 3.83, 2.87], "O22": [0.67, 9.39, 8.2], "O23": [5.13, 7.46, 9.71], "O24": [3.5, 4.39, 2.93], "O25": [7.54, 9.97, 1.96], "O26": [10.21, 2.98, 10.03], "O27": [7.76, 8.87, 10.9], "O28": [2.24, 0.09, 9.33], "O29": [3.18, 11.22, 0.6], "O30": [6.79, 10.86, 7.37], "O31": [3.06, 5.73, 0.04], "O32": [0.88, 8.82, 4.51], "O33": [1.3, 3.81, 8.76], "O34": [4.83, 3.07, 6.74], "O35": [3.97, 6.83, 6.81], "O36": [10.84, 1.75, 5.72], "O37": [5.46, 8.34, 3.36], "O38": [3.59, 8.27, 0.69], "O39": [1.95, 7.58, 9.74], "O40": [10.67, 0.25, 8.13], "O41": [9.93, 7.79, 8.66], "O42": [2.42, 6.94, 3.24], "O43": [9.62, 3.89, 3.94], "O44": [1.74, 13.85, 0.25], "O45": [2.19, 4.71, 5.31], "O46": [6.28, 3.77, 1.0], "O47": [10.16, 11.2, 3.99], "O48": [0.96, -0.41, 6.83], "O49": [0.28, 11.16, 10.4], "O50": [0.02, 6.1, 3.89], "O51": [5.96, 10.94, -0.27], "O52": [9.46, 11.41, 1.33], "O53": [9.42, 10.22, 6.47], "O54": [11.48, 5.94, 9.88], "O55": [5.78, 5.48, 8.02], "O56": [9.65, 5.66, 1.39], "O57": [6.95, 8.0, 7.32], "O58": [5.99, 10.86, 4.99], "O59": [8.29, 12.49, 5.51], "O60": [4.46, 1.14, -0.2], "O61": [4.41, 9.28, 7.78], "O62": [10.13, 8.52, 2.48], "Sr63": [3.89, 3.49, 0.31], "Sr64": [10.22, 7.59, -0.14], "Sr65": [6.01, 0.56, 9.74], "Sr66": [2.36, 1.96, 3.14], "Sr67": [8.29, 5.99, 7.67], "Sr68": [3.59, 9.28, 10.15], "Sr69": [4.72, 6.38, 1.99], "Sr70": [8.01, 7.13, 2.96], "Sr71": [2.77, 2.01, 7.79], "Sr72": [3.09, 5.48, 8.91], "Sr73": [3.0, 9.61, 2.59], "Sr74": [2.31, 8.43, 6.42], "Sr75": [10.79, 1.31, -0.15], "Sr76": [4.66, 5.04, 5.36], "Sr77": [9.36, 1.48, 3.55], "Sr78": [5.55, 1.36, 5.23], "Sr79": [10.24, 8.23, 5.43], "Sr80": [8.5, 9.7, 8.68], "Sr81": [-0.11, 4.65, 6.13], "Sr82": [9.02, 2.29, 7.72], "Sr83": [8.36, 4.29, -0.25], "Ti84": [6.25, 9.88, 3.34], "Ti85": [-0.22, 4.34, 9.6], "Ti86": [1.97, 5.11, 3.6], "Ti87": [6.66, 7.31, 10.78], "Ti88": [2.22, 7.31, 0.08], "Ti89": [5.35, 7.49, 7.83], "Ti90": [0.61, 7.66, 3.21], "Ti91": [0.2, 7.6, 8.84], "Ti92": [10.5, 12.01, 5.73], "Ti93": [10.42, 4.31, 2.32], "Ti94": [2.57, 0.51, -0.16], "Ti95": [5.1, 0.06, 1.31], "Ti96": [4.94, 10.64, 6.63], "Ti97": [9.34, 10.14, 2.73], "Ti98": [2.25, -0.34, 5.41], "Ti99": [7.82, 10.8, 5.8], "Ti100": [5.7, 3.65, 8.21], "Ti101": [0.48, 11.2, 8.55], "Ti102": [7.86, 11.07, 0.25], "Ti103": [7.96, 4.55, 4.74], "Ti104": [6.44, 2.46, 2.19], "S105": [6.77, 7.04, 0.91]}}, "gap_in_hse06_ev": 4.64, "gap_in_r2scan_ev": 3.29, "levels": [{"charges": "+2/+1", "above_valence_edge_in_hse06_ev": 2.48, "below_conduction_edge_in_hse06_ev": 2.16, "above_valence_edge_in_r2scan_ev": 1.6}, {"charges": "+1/0", "above_valence_edge_in_hse06_ev": 1.33, "below_conduction_edge_in_hse06_ev": 3.31, "above_valence_edge_in_r2scan_ev": 0.7}, {"charges": "0/−1", "above_valence_edge_in_hse06_ev": 4.15, "below_conduction_edge_in_hse06_ev": 0.49, "above_valence_edge_in_r2scan_ev": 3.3, "notes_on_hse06": ["Here the spin changes on the atoms beside the S, and hardly on the S itself."]}, {"charges": "+2/0", "above_valence_edge_in_hse06_ev": 1.91, "below_conduction_edge_in_hse06_ev": 2.73, "above_valence_edge_in_r2scan_ev": 1.15}], "vertical_levels": [{"from_charge": "+1", "to_charge": "+2", "above_valence_edge_in_hse06_ev": -0.57, "below_conduction_edge_in_hse06_ev": 5.21, "notes_on_hse06": ["Here it lies within the valence band."]}, {"from_charge": "+1", "to_charge": "0", "above_valence_edge_in_hse06_ev": 3.0, "below_conduction_edge_in_hse06_ev": 1.64}, {"from_charge": "0", "to_charge": "+1", "above_valence_edge_in_hse06_ev": 0.25, "below_conduction_edge_in_hse06_ev": 4.39}, {"from_charge": "−1", "to_charge": "0", "above_valence_edge_in_hse06_ev": 3.01, "below_conduction_edge_in_hse06_ev": 1.63}], "u_by_charge_in_hse06_ev": {"+1": -1.14, "0": 2.82}, "states_in_hse06": [{"charge": "+2", "unpaired_electrons": 0, "carriers": "on or beside the defect", "lowest_of_the_charges_tried_at_fermi_levels": "below 1.91 eV", "formation_energy_in_r2scan_ev": 0.82, "correction_included_in_hse06_ev": 0.52, "bonds_of_the_added_S": "O at 1.67, Ti at 2.49, Sr at 2.97, Sr at 3.14, Sr at 3.26 Å", "new_bonds_between_anions": ["O25–S105 at 1.67 Å"], "other_minima": [{"uncorrected_energy_over_this_in_hse06_ev": 0.43, "unpaired_electrons": 0}], "unpaired_electrons_tried_in_either_method": [0, 2], "starts": {"HSE06": 2, "r²SCAN": 22}, "largest_force_ev_per_angstrom": 0.021, "relaxed_positions_of_atoms_that_moved_over_0.15_angstrom": {"O2": [9.98, 2.66, 1.6], "O3": [7.98, 10.24, 3.68], "O4": [0.72, 6.73, 7.45], "O5": [6.84, 5.56, 3.92], "O6": [6.73, 1.54, 1.38], "O7": [7.54, 4.11, 6.39], "O8": [5.2, -0.53, 2.84], "O9": [6.7, 2.78, 3.92], "O10": [9.03, 6.21, 5.46], "O11": [6.96, 2.81, 9.09], "O12": [2.76, 1.12, 5.43], "O13": [4.35, 1.94, 2.24], "O15": [8.18, -0.35, 10.51], "O16": [4.57, 0.05, 7.66], "O17": [10.37, 4.31, 7.75], "O19": [7.71, 5.87, 10.24], "O21": [0.91, 4.0, 3.26], "O22": [0.23, 9.32, 8.14], "O23": [5.08, 7.29, 9.78], "O24": [3.75, 4.53, 3.19], "O25": [6.98, 9.5, 1.38], "O26": [10.06, 2.93, 10.03], "O27": [7.87, 8.95, 10.56], "O28": [2.16, -0.08, 9.25], "O29": [3.22, 11.3, 0.46], "O31": [3.09, 5.81, 0.17], "O32": [1.14, 8.98, 4.55], "O33": [1.39, 3.53, 9.25], "O34": [4.9, 2.83, 6.83], "O35": [5.4, 7.28, 5.95], "O36": [11.08, 1.96, 6.0], "O37": [5.25, 8.69, 3.31], "O39": [1.89, 7.75, 9.89], "O40": [10.43, -0.08, 7.98], "O41": [9.97, 7.57, 8.87], "O42": [2.52, 7.06, 3.27], "O44": [1.58, 13.75, 0.18], "O45": [2.51, 5.29, 5.52], "O46": [6.0, 4.27, 1.13], "O47": [10.35, 11.6, 3.83], "O49": [0.17, 11.12, 10.29], "O50": [0.1, 6.38, 4.12], "O51": [6.02, 11.26, -0.37], "O52": [9.11, 11.35, 1.3], "O53": [8.8, 9.46, 6.02], "O54": [11.63, 5.81, 9.92], "O55": [5.17, 5.49, 7.86], "O56": [9.96, 5.37, 1.26], "O57": [7.11, 7.76, 8.27], "O59": [8.5, 12.46, 5.57], "O60": [4.34, 1.25, -0.39], "O61": [4.36, 9.0, 7.69], "O62": [10.36, 8.75, 2.63], "Sr63": [3.55, 3.51, 0.14], "Sr64": [10.21, 7.42, 0.01], "Sr66": [2.04, 1.82, 3.11], "Sr67": [8.55, 5.84, 7.85], "Sr68": [3.74, 9.26, 10.17], "Sr69": [4.87, 6.44, 1.92], "Sr70": [7.34, 7.74, 4.55], "Sr71": [2.73, 1.85, 7.83], "Sr72": [2.91, 5.46, 9.07], "Sr73": [3.03, 9.76, 2.43], "Sr74": [2.9, 7.87, 5.72], "Sr76": [5.02, 4.81, 5.37], "Sr77": [8.78, 1.53, 3.37], "Sr78": [5.16, 1.17, 5.09], "Sr79": [10.73, 8.1, 5.55], "Sr80": [8.85, 9.72, 8.48], "Sr81": [0.04, 4.66, 6.1], "Sr83": [8.3, 4.07, -0.08], "Ti84": [6.13, 10.14, 3.04], "Ti85": [-0.2, 4.21, 9.72], "Ti86": [2.23, 5.28, 3.76], "Ti87": [6.82, 7.36, 10.24], "Ti89": [5.45, 7.4, 7.73], "Ti90": [0.65, 7.83, 3.27], "Ti91": [0.26, 7.52, 8.97], "Ti92": [10.52, 12.26, 5.65], "Ti93": [10.56, 4.17, 2.38], "Ti94": [2.43, 0.43, -0.27], "Ti95": [5.04, 0.47, 1.12], "Ti96": [4.87, 10.49, 6.6], "Ti97": [9.61, 10.36, 2.78], "Ti98": [2.11, -0.56, 5.37], "Ti100": [5.55, 3.65, 8.26], "Ti101": [0.39, 11.08, 8.41], "Ti102": [7.84, 10.94, -0.08], "Ti103": [8.14, 4.73, 4.81], "Ti104": [5.92, 2.92, 2.29], "S105": [7.38, 7.89, 1.29]}}, {"charge": "+1", "unpaired_electrons": 1, "carriers": "on or beside the defect", "formation_energy_in_r2scan_ev": 2.43, "correction_included_in_hse06_ev": 0.2, "bonds_of_the_added_S": "Ti at 2.43, Sr at 2.86, Sr at 3.04, Sr at 3.10, Sr at 3.38 Å", "atoms_with_most_spin": [{"atom": "S105", "spin": 0.56}, {"atom": "O19", "spin": 0.38, "from_the_added_atom_angstrom": 2.4, "bonds": "Ti at 1.86, Sr at 2.46, Sr at 2.55, Sr at 2.62 Å"}], "other_minima": [{"uncorrected_energy_over_this_in_hse06_ev": 0.26, "unpaired_electrons": 1}, {"uncorrected_energy_over_this_in_hse06_ev": 1.11, "unpaired_electrons": 1}], "unpaired_electrons_tried_in_either_method": [1], "starts": {"HSE06": 3, "r²SCAN": 25}, "largest_force_ev_per_angstrom": 0.036, "relaxed_positions_of_atoms_that_moved_over_0.15_angstrom": {"O1": [4.39, 3.23, 9.43], "O2": [10.21, 2.85, 1.54], "O3": [7.87, 9.28, 4.18], "O4": [0.1, 7.06, 7.2], "O5": [6.67, 4.35, 3.39], "O6": [7.01, 0.58, 1.7], "O7": [7.57, 3.55, 6.21], "O8": [4.99, -1.19, 2.75], "O9": [7.81, 2.15, 3.82], "O10": [8.37, 5.91, 5.0], "O12": [2.47, 1.39, 5.6], "O13": [4.94, 1.82, 2.59], "O14": [0.77, 7.94, 1.34], "O15": [8.09, -0.31, 10.77], "O16": [4.92, 0.31, 7.55], "O18": [1.39, -0.09, 3.71], "O19": [7.88, 5.98, 10.12], "O20": [3.14, 10.54, 5.2], "O21": [0.96, 3.94, 3.42], "O22": [1.01, 9.41, 8.41], "O23": [4.95, 7.72, 9.37], "O24": [3.6, 4.67, 3.25], "O25": [7.41, 9.82, 1.87], "O26": [10.41, 2.87, 9.93], "O27": [7.58, 8.81, 10.78], "O28": [2.21, 0.25, 9.3], "O29": [3.11, 11.39, 0.57], "O30": [6.39, 9.89, 7.05], "O31": [2.93, 5.69, 0.14], "O32": [0.71, 8.95, 4.38], "O33": [1.36, 4.01, 8.61], "O35": [4.73, 7.32, 6.36], "O36": [10.6, 1.38, 5.88], "O37": [5.6, 8.1, 3.31], "O38": [3.26, 8.34, 0.61], "O39": [1.92, 7.34, 9.66], "O40": [10.48, -0.16, 8.28], "O41": [10.19, 8.14, 9.11], "O42": [2.32, 7.14, 3.32], "O43": [9.89, 3.8, 4.1], "O44": [1.83, 14.04, 0.3], "O45": [2.43, 5.42, 5.66], "O46": [6.77, 3.09, 0.77], "O47": [9.82, 11.0, 4.09], "O48": [0.71, -0.65, 6.9], "O49": [0.39, 11.26, 10.45], "O50": [0.01, 6.2, 4.08], "O52": [9.41, 11.21, 1.34], "O53": [9.19, 9.76, 6.43], "O55": [5.78, 5.26, 8.0], "O56": [9.72, 5.55, 1.54], "O57": [7.21, 7.8, 8.24], "O58": [5.88, 10.86, 4.81], "O59": [8.08, 12.08, 6.05], "O60": [4.49, 1.26, -0.1], "O61": [3.98, 9.52, 7.63], "O62": [9.93, 8.36, 2.48], "Sr63": [4.26, 3.58, 0.42], "Sr65": [5.95, 0.75, 9.92], "Sr66": [2.54, 2.1, 3.23], "Sr67": [8.17, 5.7, 7.53], "Sr68": [3.29, 9.33, 10.08], "Sr69": [4.3, 6.69, 2.0], "Sr70": [7.81, 6.8, 2.78], "Sr72": [3.52, 5.56, 9.16], "Sr73": [2.51, 9.91, 2.35], "Sr74": [2.31, 8.2, 6.11], "Sr76": [4.96, 5.08, 5.43], "Sr77": [10.02, 1.29, 3.47], "Sr78": [6.23, 1.42, 5.55], "Sr79": [10.03, 7.95, 5.17], "Sr80": [8.67, 9.89, 8.76], "Sr81": [0.16, 4.65, 6.31], "Sr82": [9.17, 2.15, 7.79], "Sr83": [8.7, 4.1, -0.25], "Ti84": [6.1, 9.75, 3.22], "Ti86": [2.09, 5.37, 3.92], "Ti87": [6.73, 7.44, 10.0], "Ti88": [2.0, 7.2, 0.01], "Ti89": [5.43, 8.25, 7.62], "Ti90": [0.44, 7.71, 3.18], "Ti92": [10.2, 11.66, 5.89], "Ti93": [10.64, 4.31, 2.5], "Ti94": [2.63, 0.73, -0.16], "Ti96": [4.64, 10.73, 6.36], "Ti97": [9.14, 9.99, 2.71], "Ti98": [1.85, -0.23, 5.41], "Ti99": [7.63, 10.37, 5.73], "Ti102": [7.7, 11.14, 0.31], "Ti103": [8.08, 4.08, 4.59], "Ti104": [6.64, 2.5, 2.41], "S105": [6.42, 6.17, 0.15]}}, {"charge": "0", "unpaired_electrons": 0, "lowest_of_the_charges_tried_at_fermi_levels": "above 1.91 eV and below 4.15 eV", "formation_energy_in_r2scan_ev": 3.12, "bonds_of_the_added_S": "Ti at 2.41, Sr at 2.75, Sr at 3.00, Sr at 3.05, Sr at 3.20, Sr at 3.30 Å", "other_minima": [{"uncorrected_energy_over_this_in_hse06_ev": 0.46, "unpaired_electrons": 0}], "unpaired_electrons_tried_in_either_method": [0, 2], "starts": {"HSE06": 2, "r²SCAN": 13}, "largest_force_ev_per_angstrom": 0.019, "relaxed_positions_of_atoms_that_moved_over_0.15_angstrom": {"O1": [4.44, 3.24, 9.48], "O2": [10.12, 2.87, 1.52], "O3": [7.87, 9.38, 4.2], "O4": [0.13, 7.14, 7.24], "O5": [6.66, 4.98, 3.68], "O6": [7.05, 0.44, 1.71], "O7": [7.56, 3.73, 6.23], "O8": [4.95, -1.18, 2.75], "O9": [7.62, 2.4, 3.76], "O10": [8.68, 6.06, 5.09], "O11": [7.2, 2.65, 8.99], "O12": [2.53, 1.41, 5.61], "O16": [4.94, 0.4, 7.57], "O18": [1.47, -0.1, 3.72], "O19": [8.17, 6.09, 9.94], "O20": [3.17, 10.56, 5.24], "O21": [0.92, 3.93, 3.38], "O22": [1.11, 9.46, 8.41], "O23": [4.99, 7.72, 9.36], "O24": [3.57, 4.6, 3.27], "O25": [7.4, 9.74, 1.88], "O26": [10.42, 2.94, 9.94], "O27": [7.6, 8.75, 10.79], "O28": [2.16, 0.34, 9.28], "O29": [3.08, 11.36, 0.53], "O30": [6.43, 9.99, 7.05], "O31": [2.88, 5.68, 0.24], "O32": [0.77, 8.96, 4.41], "O33": [1.39, 4.07, 8.68], "O35": [4.71, 7.34, 6.43], "O36": [10.63, 1.47, 5.86], "O37": [5.51, 8.22, 3.43], "O38": [3.31, 8.34, 0.65], "O39": [1.98, 7.36, 9.69], "O40": [10.48, -0.08, 8.26], "O41": [10.31, 8.31, 9.16], "O42": [2.32, 7.12, 3.34], "O43": [9.82, 3.86, 4.04], "O44": [1.81, 14.04, 0.31], "O45": [2.38, 5.4, 5.65], "O46": [6.77, 3.04, 0.73], "O47": [9.82, 11.09, 4.05], "O48": [0.7, -0.62, 6.87], "O49": [0.37, 11.3, 10.43], "O50": [0.02, 6.2, 4.07], "O51": [5.82, 10.95, -0.37], "O52": [9.38, 11.16, 1.29], "O53": [9.21, 9.9, 6.41], "O55": [5.89, 5.32, 8.18], "O56": [9.73, 5.62, 1.52], "O57": [7.23, 7.85, 8.19], "O58": [5.89, 10.98, 4.81], "O59": [8.1, 12.21, 5.98], "O61": [4.04, 9.61, 7.67], "O62": [9.98, 8.43, 2.53], "Sr63": [4.3, 3.6, 0.48], "Sr65": [5.97, 0.77, 9.94], "Sr66": [2.53, 2.12, 3.23], "Sr67": [8.27, 5.8, 7.52], "Sr68": [3.33, 9.31, 10.07], "Sr69": [4.35, 6.67, 2.1], "Sr70": [7.8, 6.94, 2.78], "Sr71": [2.85, 2.21, 7.85], "Sr72": [3.64, 5.61, 9.35], "Sr73": [2.53, 9.88, 2.38], "Sr74": [2.36, 8.23, 6.17], "Sr76": [4.92, 5.15, 5.47], "Sr77": [9.86, 1.4, 3.5], "Sr78": [6.23, 1.56, 5.59], "Sr79": [10.1, 8.07, 5.2], "Sr80": [8.65, 9.87, 8.72], "Sr81": [0.08, 4.76, 6.27], "Sr82": [9.2, 2.25, 7.79], "Sr83": [8.58, 4.31, -0.27], "Ti84": [6.09, 9.81, 3.25], "Ti86": [2.07, 5.35, 3.91], "Ti87": [6.82, 7.25, 9.99], "Ti88": [2.03, 7.22, 0.06], "Ti89": [5.47, 8.29, 7.67], "Ti91": [0.3, 7.78, 8.9], "Ti92": [10.22, 11.75, 5.87], "Ti93": [10.6, 4.34, 2.46], "Ti94": [2.59, 0.76, -0.18], "Ti96": [4.67, 10.8, 6.4], "Ti97": [9.14, 10.03, 2.71], "Ti98": [1.9, -0.21, 5.43], "Ti99": [7.63, 10.49, 5.72], "Ti102": [7.71, 10.92, 0.21], "Ti103": [8.05, 4.36, 4.62], "Ti104": [6.68, 2.14, 2.23], "S105": [6.31, 6.2, 0.22]}}, {"charge": "−1", "unpaired_electrons": 1, "carriers": "on or beside the defect", "lowest_of_the_charges_tried_at_fermi_levels": "above 4.15 eV", "formation_energy_in_r2scan_ev": 6.43, "correction_included_in_hse06_ev": 0.02, "bonds_of_the_added_S": "Ti at 2.45, Sr at 2.72, Sr at 2.98, Sr at 2.98, Sr at 3.10, Sr at 3.26 Å", "atoms_with_most_spin": [{"atom": "Ti87", "spin": 0.87, "from_the_added_atom_angstrom": 2.5, "bonds": "O at 1.83, O at 2.03, O at 2.10, O at 2.20, O at 2.28, S at 2.45 Å"}], "other_minima": [{"uncorrected_energy_over_this_in_hse06_ev": -0.24, "unpaired_electrons": 1, "carriers": "some trapped elsewhere in the film"}, {"uncorrected_energy_over_this_in_hse06_ev": -0.14, "unpaired_electrons": 1, "carriers": "some trapped elsewhere in the film"}, {"uncorrected_energy_over_this_in_hse06_ev": 0.4, "unpaired_electrons": 1}], "unpaired_electrons_tried_in_either_method": [1], "starts": {"HSE06": 4, "r²SCAN": 20}, "largest_force_ev_per_angstrom": 0.04, "relaxed_positions_of_atoms_that_moved_over_0.15_angstrom": {"O1": [4.45, 3.25, 9.52], "O2": [10.15, 2.86, 1.52], "O3": [7.84, 9.42, 4.23], "O4": [0.12, 7.16, 7.21], "O5": [6.68, 4.98, 3.71], "O6": [7.01, 0.39, 1.79], "O7": [7.58, 3.77, 6.25], "O8": [4.91, -1.22, 2.75], "O9": [7.63, 2.4, 3.78], "O10": [8.72, 6.06, 5.07], "O11": [7.19, 2.63, 8.99], "O12": [2.54, 1.47, 5.62], "O14": [0.74, 8.02, 1.36], "O15": [8.05, -0.4, 10.74], "O16": [4.9, 0.46, 7.56], "O18": [1.44, -0.04, 3.73], "O19": [8.25, 5.97, 9.92], "O20": [3.15, 10.61, 5.22], "O21": [0.94, 3.96, 3.36], "O22": [1.09, 9.49, 8.4], "O23": [4.94, 7.75, 9.32], "O24": [3.59, 4.67, 3.23], "O25": [7.38, 9.71, 1.9], "O26": [10.44, 2.93, 9.93], "O27": [7.59, 8.8, 10.77], "O28": [2.14, 0.38, 9.29], "O29": [3.05, 11.39, 0.55], "O30": [6.41, 10.09, 7.08], "O31": [2.84, 5.73, 0.25], "O32": [0.74, 8.98, 4.39], "O33": [1.43, 4.09, 8.71], "O34": [4.88, 3.26, 6.82], "O35": [4.69, 7.34, 6.44], "O36": [10.63, 1.49, 5.84], "O37": [5.51, 8.22, 3.48], "O38": [3.24, 8.4, 0.63], "O39": [1.95, 7.38, 9.68], "O40": [10.49, -0.04, 8.26], "O41": [10.29, 8.32, 9.13], "O42": [2.29, 7.17, 3.31], "O43": [9.85, 3.84, 4.03], "O44": [1.79, 14.06, 0.32], "O45": [2.38, 5.45, 5.61], "O46": [6.82, 2.93, 0.72], "O47": [9.83, 11.1, 4.05], "O48": [0.7, -0.59, 6.87], "O49": [0.36, 11.31, 10.43], "O50": [0.02, 6.21, 4.06], "O51": [5.79, 10.96, -0.37], "O52": [9.39, 11.13, 1.29], "O53": [9.2, 9.96, 6.41], "O55": [5.97, 5.38, 8.43], "O56": [9.73, 5.61, 1.53], "O57": [7.22, 7.87, 8.05], "O58": [5.87, 11.03, 4.81], "O59": [8.09, 12.27, 5.96], "O61": [4.01, 9.65, 7.63], "O62": [9.94, 8.42, 2.55], "Sr63": [4.37, 3.64, 0.53], "Sr64": [10.07, 7.72, -0.14], "Sr65": [5.98, 0.77, 9.98], "Sr66": [2.53, 2.15, 3.21], "Sr67": [8.33, 5.83, 7.52], "Sr68": [3.31, 9.34, 10.05], "Sr69": [4.32, 6.78, 2.06], "Sr70": [7.78, 6.94, 2.76], "Sr71": [2.88, 2.24, 7.88], "Sr72": [3.61, 5.63, 9.38], "Sr73": [2.46, 9.92, 2.37], "Sr74": [2.36, 8.27, 6.14], "Sr76": [4.91, 5.21, 5.41], "Sr77": [9.87, 1.39, 3.49], "Sr78": [6.23, 1.63, 5.64], "Sr79": [10.07, 8.12, 5.21], "Sr80": [8.58, 9.83, 8.72], "Sr81": [0.09, 4.8, 6.24], "Sr82": [9.21, 2.26, 7.79], "Sr83": [8.61, 4.28, -0.26], "Ti84": [6.07, 9.82, 3.27], "Ti86": [2.07, 5.39, 3.88], "Ti87": [6.73, 6.98, 9.89], "Ti88": [1.97, 7.25, 0.05], "Ti89": [5.48, 8.32, 7.66], "Ti90": [0.41, 7.74, 3.19], "Ti91": [0.29, 7.81, 8.87], "Ti92": [10.22, 11.76, 5.86], "Ti93": [10.61, 4.34, 2.45], "Ti94": [2.6, 0.8, -0.17], "Ti96": [4.65, 10.86, 6.4], "Ti97": [9.12, 10.04, 2.71], "Ti98": [1.89, -0.15, 5.43], "Ti99": [7.61, 10.54, 5.74], "Ti100": [5.79, 3.62, 8.36], "Ti102": [7.7, 10.81, 0.16], "Ti103": [8.08, 4.37, 4.63], "Ti104": [6.69, 2.09, 2.25], "S105": [6.29, 6.06, 0.32]}}]}